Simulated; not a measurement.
{"formula": "HgCd7Te8", "space_group": "F-43m", "property": "band gap under pressure", "method": {"name": "r²SCAN+rVV10, from cells of slightly less and more volume with the shape and atoms relaxed, at 0 K", "program": "dft", "known_error": "In our tests of r²SCAN on nine mostly stiff crystals without moments, the gap's dE/d ln V was on average 1.0 eV from the measured one and its dE/dP 7 meV per GPa, though a soft crystal's error per GPa can be many times that."}, "notes": ["The slopes leave out spin–orbit coupling, which can change them.", "The remaining notes are on the crystal's structure and ground state.", "Without spin–orbit coupling, a narrow gap in r²SCAN+rVV10 of a compound of Sb, Te, Hg or Tl can be too wide as well as too narrow.", "With spin–orbit coupling a gap in r²SCAN+rVV10 is usually too narrow, so it needn't be nearer the real one than the gap without."], "caution": "The crystal's structure or ground state is in some doubt; see the notes after the results.", "structure": {"cell": {"a": 13.037}, "sites": [["Hg", "4a", 0, 0, 0], ["Cd", "4b", 0.5, 0.5, 0.5], ["Cd", "24g", 0.0003, 0.25, 0.25], ["Te", "16e", 0.375, 0.375, 0.375], ["Te", "16e", 0.8747, 0.8747, 0.8747]], "relaxed_in": "r²SCAN+rVV10", "starting_structure": "an ordered model of a disordered alloy, made by putting other elements into a structure from the Materials Project or the Crystallography Open Database and relaxing it with the learned potential PET-OMat"}, "values": {"gap_slope_with_pressure_meV_per_GPa": 63.8, "gap_slope_with_log_volume_eV": -2.73, "least_direct_gap_slope_with_log_volume_eV": null, "hydrostatic_bulk_modulus_GPa": 42.8}, "ground_state": {"method": "r²SCAN+rVV10", "program": "dft", "energy_above_hull_meV_per_atom": 2, "band_gap_eV": 0.86, "band_gap_with_spin_orbit_eV": 0.61, "magnetic_order": "none"}, "notes_on_the_results": {"notes": ["With 2% less and more volume (steps of 0.02 in ln V), and the shape and atoms relaxed, the pressure changes by +0.90 and −0.82 GPa, which is a bulk modulus of 42.8 GPa.", "The r²SCAN+rVV10 gap changes by +55 meV when squeezed and by −55 meV when stretched, so dE/d ln V is −2.73 eV and dE/dP is 63.8 meV per GPa.", "The least direct gap is given no slope, since the cell folds the bands of a smaller one.", "The remaining notes are on the crystal's structure and ground state.", "The ground state's band edges weren't searched for again with spin–orbit coupling, so its gap with that may be too wide."]}, "run_times": {"this_property": ["r²SCAN+rVV10 relaxation in a fixed cell, 3 runs (16 atoms, 4×4×4 k-mesh, 1 step): 10 to 12 s each on 16 vCPUs (AMD EPYC), summing to 34 s.", "r²SCAN+rVV10 single point with band energies, 3 runs (16 atoms, 4×4×4 k-mesh, bands at 8 k-points): 14 to 15 s each on 4 vCPUs (AMD EPYC), summing to 43 s.", "Together these used 12 vCPU-minutes."]}}